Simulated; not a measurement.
{"material": "amorphous Fe₅₉P₂₃Si₁₈", "nominal_atomic_percent": {"Fe": 59.0, "P": 23.0, "Si": 18.0}, "how_its_cells_were_made": "The learned potential PET-OMat-S 1.0 cooled 4 melts of about 100 atoms (starting temperature 1400 to 1600 K) at 15 to 18 K/ps, with its pressure corrected to DFT's, to 45% of their starting temperature, and then to 300 K in a few ps. VASP, in r²SCAN at one k-point, with collinear spin from a ferromagnetic start, then relaxed each glass's atoms and volume at 0 K. So fast a quench leaves more disorder than a real glass has, and the composition may really crystallise or unmix.", "cell": "Number 1 of 3. One cell's values scatter about the glass's.", "atoms_in_the_cell": {"Fe": 58, "P": 22, "Si": 18}, "structure": {"method": "A learned potential's quench, relaxed in r²SCAN by VASP.", "cubic_cell_side_angstrom": 10.525, "positions_angstrom": {"Fe": [[0.44, 4.48, 2.95], [7.65, 2.3, 9.81], [5.56, 6.9, 5.8], [6.02, 7.11, 0.1], [6.22, 9.64, 0.43], [6.78, 4.71, 9.97], [3.23, 1.59, 2.34], [8.47, 10.31, 9.24], [0.86, 4.49, 0.21], [0.66, 2.34, 1.71], [3.55, 7.1, 9.36], [10.1, 5.87, 7.29], [3.24, 4.42, 1.86], [3.56, 1.84, 8.96], [6.27, 9.25, 7.17], [7.51, 2.42, 4.07], [9.17, 4.02, 8.93], [5.88, 6.65, 8.21], [1.08, 1.43, 3.79], [6.98, 1.26, 7.14], [8.52, 9.92, 6.72], [8.86, 8.19, 0.44], [9.32, 4.32, 4.89], [2.54, 9.87, 4.38], [2.39, 5.86, 3.75], [6.42, 4.67, 4.6], [2.32, 4.99, 6.86], [1.58, 7.51, 7.16], [3.93, 7.76, 3.69], [4.22, 4.44, 8.46], [9.82, 6.2, 1.6], [4.87, 3.07, 0.36], [10.05, 10.28, 1.49], [9.65, 1.62, 5.7], [8.52, 2.06, 1.8], [10.22, 1.79, 10.11], [3.63, 7.01, 1.44], [10.29, 6.86, 4.63], [7.65, 9.51, 2.74], [2.03, 0.39, 0.29], [1.47, 2.85, 5.81], [5.78, 0.54, 9.09], [1.37, 3.36, 8.6], [8.04, 7.4, 6.76], [5.95, 0.98, 2.12], [0.33, 10.16, 7.53], [4.89, 3.11, 3.27], [7.83, 3.43, 6.65], [3.68, 9.6, 1.92], [1.35, 8.11, 2.65], [6.41, 7.02, 3.44], [9.81, 8.06, 8.62], [8.23, 4.64, 2.78], [6.0, 0.35, 5.15], [10.35, 9.69, 4.56], [5.87, 5.09, 1.82], [1.08, 7.29, 10.48], [3.66, 1.74, 5.18]], "P": [[6.66, 3.1, 1.69], [4.63, 5.58, 3.66], [2.69, 8.77, 0.04], [1.55, 10.38, 2.39], [1.25, 0.65, 5.78], [4.51, 5.4, 0.02], [7.78, 5.4, 7.86], [1.57, 6.02, 1.66], [1.48, 1.01, 8.84], [3.72, 6.63, 7.19], [7.99, 0.25, 0.81], [4.45, 0.24, 3.67], [7.99, 6.25, 4.85], [7.56, 6.55, 1.6], [5.53, 8.36, 2.02], [1.93, 7.83, 4.87], [5.77, 2.63, 5.46], [5.73, 2.82, 8.75], [10.1, 8.24, 6.42], [9.72, 2.55, 3.57], [3.19, 2.96, 7.07], [0.93, 5.02, 5.25]], "Si": [[5.04, 8.77, 9.12], [8.26, 0.28, 4.48], [4.6, 9.03, 5.47], [9.17, 1.59, 7.97], [0.35, 9.57, 9.95], [5.76, 4.7, 6.81], [4.33, 0.69, 0.35], [10.21, 3.53, 6.93], [7.48, 8.2, 9.0], [9.75, 6.06, 9.77], [7.07, 8.66, 4.96], [4.46, 0.37, 7.18], [2.47, 3.32, 3.79], [9.52, 8.23, 2.83], [1.59, 5.77, 8.84], [9.29, 3.87, 0.7], [2.53, 9.51, 6.78], [2.49, 2.8, 0.23]]}}, "density": {"method": "The volume that VASP's r²SCAN gave after the learned potential's quench.", "known_error": "Against 31 measured amorphous metals it was 3% high on average, and its root-mean-square error in a change was 9%.", "g_per_cm3": 6.3}}